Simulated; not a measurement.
{"formula": "Zn2SeS", "space_group": "P3m1", "property": "point defect", "of": {"defect": "Se vacancy"}, "method": {"name": "DD-RSH-CAM supercell at one k-point, with the atoms held where r²SCAN left them after a search in PBEsol, and corrected for its size", "program": "VASP 6.6.1, with our DFT code for the band gap and the permittivities, and pydefect 0.10.1 for the correction", "known_error": "Seven anion vacancies' levels were 0.2 eV from measured ones on average."}, "notes": ["Charges from +2 to −4 were calculated, in a supercell of 48 atoms whose images lie 10.1 Å apart. There, at one mean-value k-point, away from Γ, VASP relaxed 20 defect structures with PBEsol, and then, with r²SCAN, the best at each charge that the defect held. A relaxation stops, often at its first step in the second functional, once it is predicted to gain under 4 meV more in the first or 8 meV in the second, and that gain is counted. One that runs out of steps may have up to 50 meV left. The size correction (after Kumagai and Oba) uses a static permittivity of 8.7 to 9.2 by axis.", "Only the nearest neighbours are listed, so longer bonds may be left out.", "The remaining notes are on the crystal's structure and ground state.", "The gap in r²SCAN is typically 20 to 30% too narrow, by our tests."], "caution": "Some of these results are doubtful; see the notes after them.", "structure": {"cell": {"a": 3.903, "c": 6.411}, "sites": [["Zn", "1a", 0, 0, 0], ["Zn", "1b", "1/3", "2/3", 0.4775], ["Se", "1a", 0, 0, 0.6166], ["S", "1b", "1/3", "2/3", 0.1136]], "relaxed_in": "r²SCAN", "starting_structure": "a calculated one from the Open Quantum Materials Database"}, "values": {"host_band_gap_eV": 3.28, "stable_charges": [2, 0, -2], "transition_levels": [{"charges": "+2/0", "above_valence_band_eV": 1.49, "below_conduction_band_eV": 1.8}, {"charges": "0/-2", "above_valence_band_eV": 3.13, "below_conduction_band_eV": 0.16}]}, "ground_state": {"method": "r²SCAN", "program": "our DFT code", "energy_above_hull_meV_per_atom": 16, "magnetic_order": "none"}, "notes_on_the_results": {"notes": ["VASP then ran DD-RSH-CAM on five of the defect's structures and on the perfect cell, with the atoms held. Those are the states that were stable in r²SCAN or might become so, and the hybrid hasn't tested any other charge. The valence-band top is the perfect cell's highest level, moved by r²SCAN's step from its k-point to the true top, and the gap of 3.3 eV is DD-RSH-CAM's by our DFT code. DD-RSH-CAM's share of exact exchange falls from 100% at short range to 17% at long range, which is the inverse of the crystal's electronic permittivity, and is half way between at 0.4 Å.", "As the Fermi level rises through the gap, the defect's charge goes from +2 to 0, then −2. (+2/0) lies 1.49 eV above the valence-band top and 1.80 eV below the conduction-band bottom. It takes more than one electron at once (negative U), and there the charge +1 lies 0.39 eV higher. (0/−2) lies 3.13 eV above the valence-band top and 0.16 eV below the conduction-band bottom. It takes more than one electron at once (negative U), and there the charge −1 lies 0.11 eV higher.", "Counting from the valence-band top, the study from r²SCAN's energies, in HSE06's gap of 2.7 eV, has (+2/0) at 1.11 eV; (0/−2) at 2.48 eV. That puts (+2/0) 1.54 eV and (0/−2) 0.18 eV below HSE06's conduction-band bottom.", "At a charge of +2, its 4 nearest Zn (at first 2.42 to 2.46 Å away) move about 0.55 Å outwards. At a charge of 0, its 4 nearest Zn (at first 2.42 to 2.46 Å away) move by up to 0.6 Å outwards and 0.6 Å inwards. At a charge of −2, one Zn atom nearby moves 1.4 Å towards the site, and then has 3 Zn at 2.41 to 2.92 Å and 2 Se at 2.68 Å, while one other Zn atom moves 0.8 Å towards the site.", "At a charge of −1, DD-RSH-CAM leaves a force of 0.7 eV/Å, net of any in the perfect cell, on an atom of a localised state that misses being stable by 0.11 eV, so that state might gain up to some tenths of an eV by relaxing.", "That near the conduction-band bottom, and at so high a charge, (0/−2) may not lie in the gap at all, given the error of the correction for the cell's size.", "The remaining notes are on the crystal's structure and ground state.", "Another structure of this formula, one from the Materials Project in space group P-4m2, lies 6 meV per atom below the crystal."]}, "run_times": {"this_property": ["Our DFT code, r²SCAN DFPT permittivity and Born charges with their ground state (4 atoms, 240 k-points, further k-points of its own for the field's response): 21 s on 4 vCPUs (AMD EPYC).", "Our DFT code, RPA@r²SCAN dielectric matrix at one q-point with its ground state (4 atoms, 9 k-points, 759 empty bands, 150 eV screening cutoff): 16 s on 4 vCPUs (AMD EPYC).", "Our DFT code, DD-RSH-CAM single point (4 atoms, 144 k-points): 18 s on 16 vCPUs (AMD EPYC).", "Our DFT code, r²SCAN single point (4 atoms, 144 k-points): 4 s on 4 vCPUs (AMD EPYC).", "Our DFT code, HSE06 single point (4 atoms, 144 k-points): 11 s on 16 vCPUs (AMD EPYC).", "Our DFT code, r²SCAN single point with band energies (4 atoms, 288 k-points, bands at 4 k-points): 7 s on 4 vCPUs (AMD EPYC).", "Our DFT code, r²SCAN DFPT Γ-point phonons, permittivity and Born charges with their ground state (4 atoms, 240 k-points, further k-points of its own for the field's response): 36 s on 4 vCPUs (AMD EPYC).", "pydefect, finite-size charge corrections, 26 runs: 2 to 4 s each on 4 vCPUs (AMD EPYC), summing to 63 s.", "Its runs, timed or not, include those on the perfect crystal, and the semilocal search for the defect's structures."]}}